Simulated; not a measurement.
{"series": "The resistance of the Σ93 (825)[11-2] symmetric tilt boundary in cubic conductors", "what_changes": "the conductor, and with it any crystal structure and the boundary's lowest form, such as which element lies on its plane", "about": "These values are gathered from the members' own records, and the series may have further members that aren't given here. A pair of members is compared in the methods that have both. The methods disagree on it if two put it in opposite orders, each by more than any stated margin, and it's otherwise too close to tell if one is within that margin. Signs are counted likewise. A percentage is null where the mean size is within the margin. Agreement between methods doesn't show that they're right.", "quantities": [{"quantity": "the specific resistance at 300 K, in fΩ m²", "methods_and_checks": [{"for": ["Cu (fcc)", "Al (fcc)", "Rh (fcc)"], "about": "Landauer transmission from plane-wave DFT, in r²SCAN, PBEsol and LAK (the meta-GGA of Lebeda, Aschebrock and Kümmel), across one flat, ordered boundary that r²SCAN relaxed from potentials' proposals. The resistance leaves out the perfect crystals' ballistic one. This method missed its lab check. As a share of what measured polycrystals show for each boundary crossed, which is itself uncertain by up to twofold, the median resistance of clean coincidence boundaries was about 90% in Al, 20% in Cu and 20% in Ni. Against less certain measurements it was about 50% in Au and 80% in Mo. Aluminium's coherent twin resisted 9 times as much as in its one measurement, in each of two programs. Earlier studies by this method missed too, as real boundaries in bulk metals resisted more than the calculated ones."}, {"for": ["Ir (fcc)"], "about": "Landauer transmission from plane-wave DFT, in r²SCAN, PBEsol, LAK (the meta-GGA of Lebeda, Aschebrock and Kümmel) and PBEsol+SOC (with spin–orbit coupling), across one flat, ordered boundary that r²SCAN relaxed from potentials' proposals. The resistance leaves out the perfect crystals' ballistic one. This method missed its lab check. As a share of what measured polycrystals show for each boundary crossed, which is itself uncertain by up to twofold, the median resistance of clean coincidence boundaries was about 90% in Al, 20% in Cu and 20% in Ni. Against less certain measurements it was about 50% in Au and 80% in Mo. Aluminium's coherent twin resisted 9 times as much as in its one measurement, in each of two programs. Earlier studies by this method missed too, as real boundaries in bulk metals resisted more than the calculated ones."}], "members": [{"member": "Cu (fcc)", "r²SCAN": 0.126, "PBEsol": 0.126, "LAK": 0.13}, {"member": "Al (fcc)", "r²SCAN": 0.361, "PBEsol": 0.32, "LAK": 0.371}, {"member": "Ir (fcc)", "note": "In the transmission's longer slab r²SCAN leaves a force of 0.13 eV/Å on a relaxed atom.", "r²SCAN": 0.653, "PBEsol": 0.633, "LAK": 0.692, "PBEsol+SOC": 0.672}, {"member": "Rh (fcc)", "note": "In the transmission's longer slab r²SCAN leaves a force of 0.10 eV/Å on a relaxed atom.", "r²SCAN": 0.406, "PBEsol": 0.415, "LAK": 0.394}], "agreement": {"margin": 0.02, "all methods": {"on_each_member's_sign": {"agree": 4, "disagree": 0}, "on_each_pair's_order": {"agree": 6, "disagree": 0}}, "PBEsol against r²SCAN": {"on_each_member's_sign": {"agree": 4, "disagree": 0}, "on_each_pair's_order": {"agree": 6, "disagree": 0}, "mean_difference": -0.013, "mean_absolute_difference_as_percent_of_the_mean_size": 4.5, "mean_absolute_difference_in_changes_between_members_as_percent_of_their_mean_size": 10.5}, "LAK against r²SCAN": {"on_each_member's_sign": {"agree": 4, "disagree": 0}, "on_each_pair's_order": {"agree": 6, "disagree": 0}, "mean_difference": 0.0102, "mean_absolute_difference_as_percent_of_the_mean_size": 4.2, "mean_absolute_difference_in_changes_between_members_as_percent_of_their_mean_size": 9.8}}}]}